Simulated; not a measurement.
{"formula": "Ti7Ga3", "space_group": "C2/m", "property": "relaxed structure and formation energy", "method": {"name": "r²SCAN", "program": "dft", "known_error": "On alloys and other crystals with few anions or none in our tests, it missed measured formation enthalpies by 0.05 eV per atom and volumes by 1.5% on average. Its competing phases and elements may have used any of our builds. Put on one zero, their energies agreed within 0.13 meV per atom in nine of ten, but about one magnetic run in fifty ended in another state."}, "notes": ["A learned potential took the relaxation's first steps, and DFT finished it. No distortion of lower symmetry was looked for, except any that an order of spins or orbitals brings, so the crystal may be unstable against one.", "The hull is built from a list of measured and predicted phases of these elements, in the same method. Most of those were relaxed by a learned potential and then loosely by DFT, which in a few left the potential's cell as it was.", "In our tests the cohesive energies of 22 transition metals missed by 0.4 eV per atom on average, and a compound carries its elements' errors in proportion.", "The states at the Fermi level are averaged over about 0.1 eV.", "A label such as Ti1 counts that element's sites, in the structure's order.", "The formation energy is relative to ω-Ti (lower in r²SCAN than its usual form) and α-Ga.", "Our list of phases has no other structure of this formula, so none was compared.", "r²SCAN can give a metal moments that are too large, or that the real one lacks, and can choose the wrong order."], "caution": "Some of these results are doubtful; see the notes after them.", "values": {"formation_energy_eV_per_atom": -0.357, "energy_above_hull_meV_per_atom": 57, "cohesive_energy_eV_per_atom": 4.49, "band_gap_eV": 0.0, "states_at_fermi_level_per_eV_per_atom": 0.78, "unenhanced_sommerfeld_coefficient_mJ_per_K2_per_mol_of_atoms": 1.84, "density_g_per_cm3": 5.54, "volume_Å3_per_atom": 16.32, "magnetic_order": "antiferromagnetic", "kind_of_order_is_decided_in_this_method": false, "net_moment_μB_per_formula_unit": 0.0, "dimensions_of_bonding": 3, "is_polar": false, "nearest_neighbours_Å": {"Ti–Ga": 2.73, "Ti–Ti": 2.74}, "neighbours": {"Ti1": "4 Ga (2 at 2.73 and 2 at 2.84 Å) and 8 Ti (4 at 2.74 and 4 at 2.98 Å) [cuboctahedron]", "Ti2": "5 Ga at 2.75 to 2.94 Å and 7 Ti at 2.82 to 2.99 Å [cuboctahedron]", "Ti3": "5 Ga (2 at 2.73, 1 at 2.80 and 2 at 2.91 Å) and 7 Ti at 2.82 to 2.98 Å [cuboctahedron]", "Ti4": "8 Ti at 2.74 to 2.99 Å and 4 Ga (2 at 2.77 and 2 at 2.89 Å) [cuboctahedron]", "Ga1": "12 Ti (4 at 2.77, 2 at 2.84 and 6 at 2.91 Å) [cuboctahedron]", "Ga2": "10 Ti at 2.73 to 2.94 Å and 2 Ga at 3.14 Å [cuboctahedron]"}, "lowest_mixture_of_other_formulas": [{"formula": "Ti2Ga", "space_group": "P6_3/mmc", "share_of_atoms": 0.6, "formation_energy_eV_per_atom": -0.46, "structure_is_from": "the Materials Project"}, {"formula": "Ti3Ga", "space_group": "P6_3/mmc", "share_of_atoms": 0.4, "formation_energy_eV_per_atom": -0.346, "structure_is_from": "the Materials Project"}], "energy_above_that_mixture_meV_per_atom": 57}, "structure": {"cell": {"a": 14.693, "b": 4.034, "c": 5.683, "beta": 104.25}, "sites": [["Ti", "2a", 0, 0, 0], ["Ti", "4i", 0.2045, 0, 0.6084], ["Ti", "4i", 0.3875, 0, 0.1905], ["Ti", "4i", 0.4139, 0, 0.7014], ["Ga", "2c", 0, 0, 0.5], ["Ga", "4i", 0.1917, 0, 0.1167]], "relaxed_in": "r²SCAN", "before_relaxation": {"source": "a calculated one from the Alexandria database", "space_group": "C2/m", "cell": {"a": 14.609, "b": 4.03, "c": 5.686, "beta": 103.76}, "sites": [["Ti", "2a", 0, 0, 0], ["Ti", "4i", 0.2028, 0, 0.6067], ["Ti", "4i", 0.3926, 0, 0.1906], ["Ti", "4i", 0.4093, 0, 0.6932], ["Ga", "2c", 0, 0, 0.5], ["Ga", "4i", 0.1945, 0, 0.1151]]}}, "notes_on_the_results": {"notes": ["The relaxed crystal is itself among the listed phases, one from Alexandria.", "The magnetic order is undecided, since the lowest states are too close to rank with confidence."]}, "run_times": {"relaxation_and_ground_state": ["The learned potential PET-MAD, first guess at the structure, which DFT may not use (10 atoms): 10 s on 4 vCPUs (Intel Xeon).", "r²SCAN single point, 2 runs (10 atoms): 15 s (288 k-points, light settings) and 17 s (72 k-points, spin-polarised) on 4 vCPUs (AMD EPYC).", "r²SCAN single point, 53 runs (spin-polarised): from 12 s (10 atoms, 288 k-points, light settings) to 60 s (20 atoms, 144 k-points, light settings) on 16 vCPUs (AMD EPYC), summing to 22 min.", "r²SCAN relaxation, 5 runs (spin-polarised): from 28 s (10 atoms, 243 k-points, 6 steps) to 48 s (20 atoms, 120 k-points, 7 steps) on 16 vCPUs (AMD EPYC), summing to 2.8 min.", "r²SCAN single point with band energies (20 atoms, 288 k-points, bands at 232 k-points, spin-polarised): 76 s on 16 vCPUs (AMD EPYC).", "Together these used 7.1 vCPU-hours."]}}